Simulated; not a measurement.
{"formula": "LiCoInF6", "space_group": "P4_2nm", "property": "magnetic ordering temperature, exchange couplings and magnons", "method": {"name": "r²SCAN+U (U = 2.3 eV on Co) fit to collinear orders' energies, with a classical Monte Carlo", "program": "The DFT code and UppASD 6.0.2", "known_error": "On oxides and fluorides with a U it was mostly too low, and came within a quarter of the measured ordering temperature for 7 of 9 in our first test but only 1 of 11 in a second, where it gave 0.1 to 2 times the measured one, and it was far too high for a ferromagnetic iodide."}, "notes": ["These values belong to the calculated collinear order, which may well not be the real one, and another order would have others.", "The couplings are from the energies of collinear orders, with the relaxed crystal held. 12 runs were made, in cells of up to 36 atoms. The k-meshes have 24 to 75 points.", "The model leaves out anisotropy, which can hold a collinear order against a small gain.", "The Curie–Weiss temperature is much rougher than an ordering temperature, and can have the wrong sign where couplings compete.", "A coupling's neighbours are the number of such pairs that an atom of its first site has, on average.", "With the same couplings, quantum spins S would have mean-field and Curie–Weiss temperatures (S + 1)/S times as large as these classical ones.", "With a U the couplings and magnons may still be too strong. Classical spins order too low, which can hide that in the temperature.", "The remaining notes are on the crystal's structure and ground state.", "In our tests on five chlorides and bromides, the gap in r²SCAN with a U was up to 1.5 eV too narrow. We have tested no fluoride, whose gap may be several eV too narrow.", "r²SCAN+U can choose the wrong magnetic order, or give one to a crystal that really has none."], "caution": "Some of these results are doubtful; see the notes after them.", "values": {"neel_temperature_K": null, "mean_field_temperature_K": null, "curie_weiss_temperature_K": -0.94, "model_keeps_the_order": false, "magnon_bandwidth_meV": null, "mean_spins_with_what_they_induce_μB": {"Co": 3.0}, "chief_couplings": [{"pair": "Co–Co", "distance_Å": 4.76, "neighbours": 4, "spins": "half opposed", "J_meV": -0.02}, {"pair": "Co–Co", "distance_Å": 5.83, "neighbours": 4, "spins": "half opposed", "J_meV": 0.04}, {"pair": "Co–Co", "distance_Å": 5.83, "neighbours": 4, "spins": "half opposed", "J_meV": 0.02}, {"pair": "Co–Co", "distance_Å": 6.73, "neighbours": 2, "spins": "opposed", "J_meV": -0.19}]}, "structure": {"cell": {"a": 4.759, "c": 9.519}, "sites": [["Li", "2a", 0, 0, 0], ["Co", "2a", 0, 0, 0.331], ["In", "2a", 0, 0, 0.6648], ["F", "4c", 0.1915, 0.1915, 0.1639], ["F", "4c", 0.1982, 0.1982, 0.4961], ["F", "4c", 0.1993, 0.1993, 0.8325]], "relaxed_in": "r²SCAN+U (U = 2.3 eV on Co)", "starting_structure": "a calculated one from the Alexandria database"}, "ground_state": {"method": "r²SCAN+U", "program": "dft", "energy_above_hull_meV_per_atom": 7, "magnetic_order": "antiferromagnetic", "kind_of_order_is_decided_in_this_method": false}, "notes_on_the_results": {"notes": ["They are fitted to E = −Σ J e·e over pairs of unit vectors, so a positive J favours parallel spins. There are 4 couplings, out to 6.7 Å, which take in those of longer bonds. The fit has no separate term for one bond within that reach, at 6.73 Å, so its coupling is either missing or taken in by others. The fit misses the energies by 0.00 meV per spin, where those energies span 0.51 meV per spin.", "All of one atom's couplings add up to: Co +0.37 meV. In such a sum each counts as positive where it favours this order. In the model, parallel spins lie 0.31 meV per spin above this order, with the structure held.", "Cooled in UppASD, the model ends in a spiral or canted state, 0.01 meV per spin below this order. That gain is 3.7% of the cooled state's energy. In that state the Co–Co pairs at 5.83 Å that are opposed in this order have a mean cosine of +0.14, and the Co–Co pairs at 5.83 Å that are parallel in this order have a mean cosine of +0.14.", "In a classical Monte Carlo (UppASD) the cooled state orders at 0.24 K, against 1.5 K in mean field. Since that state isn't the collinear order that was calculated, neither of its temperatures is given as a value. Many other orders have almost the same energy, and the order in which the simulated sample began may only be frozen in, so the Monte Carlo's figure is an upper bound.", "The remaining notes are on the crystal's structure and ground state.", "The magnetic order is undecided, since the lowest states are too close to rank with confidence.", "The gap depends on the order: in r²SCAN+U and on the same k-points, another state, with a net moment of 3.0 μB per formula unit, has a gap that is 0.10 eV narrower."]}, "run_times": {"this_property": ["r²SCAN+U single point, 4 runs (36 atoms, spin-polarised): from 10 s (24 k-points) to 26 s (36 k-points) on 16 vCPUs, summing to 77 s.", "r²SCAN+U single point, 8 runs (spin-polarised): from 24 s (18 atoms, 75 k-points) to 77 s (36 atoms, 36 k-points) on 4 vCPUs (Intel Xeon), summing to 6.9 min.", "UppASD, classical Heisenberg Monte Carlo temperature scan with the model's ground state (4 spins and 28 couplings per cell, supercells of some thousands of spins): 45 s on 16 vCPUs (Intel Xeon).", "Together these used 60 vCPU-minutes."]}}